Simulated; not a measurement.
{"formula": "CaRhIrO6", "space_group": "P-31c", "property": "band gap and magnetic moments under pressure", "method": {"name": "r²SCAN, from cells of slightly less and more volume with the shape and atoms relaxed, at 0 K", "program": "dft", "known_error": "In our tests of r²SCAN on nine mostly stiff crystals without moments, the gap's dE/d ln V was on average 1.0 eV from the measured one and its dE/dP 7 meV per GPa, though a soft crystal's error per GPa can be many times that, and those tests say nothing of a magnet's slopes."}, "notes": ["The slopes leave out spin–orbit coupling, which can change them.", "The remaining notes are on the crystal's structure and ground state.", "The magnetic orders were compared without spin–orbit coupling, which is strong on Rh and Ir, and can change which is lowest.", "r²SCAN can choose the wrong magnetic order, or give one to a crystal that really has none."], "caution": "Some of these results are doubtful; see the notes after them.", "structure": {"cell": {"a": 5.173, "c": 9.9}, "sites": [["Ca", "2b", 0, 0, 0], ["Rh", "2c", "1/3", "2/3", 0.25], ["Ir", "2d", "2/3", "1/3", 0.25], ["O", "12i", 0.0049, 0.3684, 0.644]], "relaxed_in": "r²SCAN", "starting_structure": "a calculated one from the Alexandria database"}, "values": {"gap_slope_with_pressure_meV_per_GPa": -13.2, "gap_slope_with_log_volume_eV": 1.28, "least_direct_gap_slope_with_log_volume_eV": 0.75, "log_moment_slope_with_log_volume": 0.37, "hydrostatic_bulk_modulus_GPa": 97.4}, "ground_state": {"method": "r²SCAN", "program": "dft", "energy_above_hull_meV_per_atom": 38, "band_gap_eV": 0.24, "band_gap_with_spin_orbit_eV": 0.18, "magnetic_order": "antiferromagnetic", "kind_of_order_is_decided_in_this_method": false}, "notes_on_the_results": {"notes": ["With 1% less and more volume (steps of 0.01 in ln V), and the shape and atoms relaxed, in the same magnetic order, the pressure changes by +0.99 and −0.95 GPa, which is a bulk modulus of 97.4 GPa. Each 1% of volume changes a by 0.12% and c by 0.77%.", "The r²SCAN gap changes by −13 meV when squeezed and by +13 meV when stretched, so dE/d ln V is 1.28 eV and dE/dP is −13.2 meV per GPa.", "The least direct gap changes by −8 meV when squeezed and by +7 meV when stretched, so its dE/d ln V is 0.75 eV and its dE/dP is −7.7 meV per GPa.", "The integral of the spin density's size, which is 0.37 μB per atom, changes by −0.38% when squeezed and by +0.36% when stretched, so d ln m/d ln V is 0.37.", "A slope of under 1 eV in the volume is within the method's error, so even its sign is unsure.", "The remaining notes are on the crystal's structure and ground state.", "The magnetic order is undecided, since the states that were compared may fill their orbitals differently.", "In its magnetic order, a distortion strains the crystal by up to 1.1% and shifts atoms by up to 0.02 Å, which is averaged out in the structure that is given.", "The ground state's band edges weren't searched for again with spin–orbit coupling, so its gap with that may be too wide.", "Without a U, the gap in r²SCAN of a compound with moments on an open d shell can be several times too narrow."]}, "run_times": {"this_property": ["r²SCAN relaxation in a fixed cell, 7 runs (36 atoms, 90 k-points, spin-polarised): from 35 s (1 step) to 2.5 min (7 steps) on 16 vCPUs (Intel Xeon), summing to 9.8 min.", "r²SCAN single point with band energies, 3 runs (36 atoms, 90 k-points, bands at 123 k-points, spin-polarised): 2.9 to 4.9 min each on 16 vCPUs (Intel Xeon), summing to 11 min.", "Together these used 5.6 vCPU-hours."]}}